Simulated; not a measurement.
{"title": "On fluorinated β-Ga₂O₃(010), with 11.6 F per nm², one Ga atom takes 1 tfac in exchange for the surface's halide", "sort": "ligand exchange", "process": "A model of a step in thermal atomic layer etching. Materials and reagents are varied systematically, so this pair needn't be a known or workable etch.", "surface": "fluorinated β-Ga₂O₃(010), with 11.6 F per nm². The reacting atom is one of the top Ga atoms, chosen for its bonds to F. It starts with 3 F and 2 O as neighbours, of which no F is terminal.", "notation": "Each energy is that of its equation's right side less the left, so it's negative where energy is released. What isn't in square brackets is a gas. tfac is trifluoroacetylacetonate.", "series": [{"series": "On fluorides and fluorinated surfaces, a metal atom takes 1 tfac in exchange for the surface's halide", "what_changes": "the surface", "here": "fluorinated β-Ga₂O₃(010), with 11.6 F per nm²"}, {"series": "On fluorinated β-Ga₂O₃(010), with 11.6 F per nm², one Ga atom takes 1 of an anionic ligand in exchange for the surface's halide", "what_changes": "the ligand", "here": "tfac"}, {"series": "On fluorinated β-Ga₂O₃(010), with 11.6 F per nm², one Ga atom takes one tfac after another", "what_changes": "their number", "here": 1}], "method": {"slab": "The slab was cut from the bulk crystal, with 6 planes, of which the lowest 2 are held. Some of the top layer's O were each exchanged for two F, at places that were sought with the learned potential PET-MAD and ranked in r²SCAN+rVV10. Its back has the same ending, which is held too. For this record DFT relaxed all but the 48 held atoms of the slab's 136 (Ga₄₈O₅₆F₃₂), in a periodic cell of 11.59 by 12.21 Å at 104° (1.37 nm²) that is 30 Å high.", "dft": "Plane-wave PAW DFT in our DFT code, with a cutoff of 570 eV (around which the plane waves fade out), the Γ point alone, Gaussian smearing of 0.02 eV and a dipole correction. Each gas is one molecule in a box, at the same cutoff. Structures were converged on r²SCAN+rVV10's own forces, to 0.03 eV/Å unless a doubt says otherwise, by our optimiser, in which a learned potential only chooses the next point. Each energy is then a single point with a search for lower electronic states, magnetic ones included. The values in HSE06-D3(BJ), rev-vdW-DF2, RPBE and ωB97M-V are such single points on r²SCAN+rVV10's structures, and not those methods' own minima or saddles. RPBE has no dispersion term, so can put a state that dispersion binds, as it does a large adsorbed molecule, far too high.", "search": "Each changed surface was searched with the potential PET-MAD-S 1.6, learned from r²SCAN without spin, with D3(BJ) added, in 144 to 624 relaxations from random starts, short hot dynamics, ligands placed anew and hops of anions. Only forms in which every ligand is whole and bonded to the reacting atom, and no other metal atom has moved by over 1.6 Å, were counted. Those counts include a deeper search, from new starts and with more moves of anions, for the surface without its Ga atom and 3 F. The vacancy was also searched without the limit on moves. Molecules' shapes and spins were searched with the learned potential OrbMol-v2. DFT relaxed the lowest one or few of each, and its own lowest is given. A lower form may exist."}, "known_errors": ["This sort missed our check against the temperatures at which chlorosilanes and TiCl₄ begin to etch fluoride powders, which tests only an order. Over 17 cases, the energy of an atom's whole removal from one flat face in r²SCAN+rVV10 put 28 of 38 like pairs (74%) in the measured order, where the mark was 75% and chance gives 50%. Those cases rest on seven slabs, and no other ligand or sort of surface was tested.", "A search with twice the effort and another seed led DFT to a form of one of the changed surfaces over 0.1 eV lower in 11 of 46 repeated cases (by up to 1.33 eV). Those repeats were made without any deeper search. On halides, slabs with 1.5 to 2.1 times the atoms changed 12 cases' energies by 0.076 eV on average (2.1% of their mean size), and by at most 0.22. VASP, on the same structures and where it found the same total moments, changed 26 cases' energies by 0.035 eV on average (1.3% of their mean size), and by at most 0.18. A finer k-mesh changed 24 cases' energies by 0.007 eV on average (0.2% of their mean size), and by at most 0.08.", "With two or more ligands on the atom, one search alone can miss a far lower form. ", "Molecules and crystals passed our check of the changes between like cases, against measured or tabulated enthalpies, which include the vibrations that these energies lack. r²SCAN+rVV10's mean errors, with their shares of the enthalpies' mean size, were 0.17 eV (5%) for 19 sublimations of halides, 0.10 eV (9%) for 13 gaseous dimers and adducts, 0.31 eV (33%) for 9 gas reactions that each exchange two to four F for Cl (half of it from InF₃ alone) and 0.33 eV (35%) for 4 reactions that form gaseous acetylacetonates. In the first two groups its values mostly lie above the enthalpies. On r²SCAN+rVV10's structures the four shares were 4, 8, 50 and 52% in HSE06-D3(BJ); 11, 10, 39 and 46% in rev-vdW-DF2; 43, 42, 41 and 53% in RPBE; 4, 5, 35 and 24% in ωB97M-V.", "Energies are electronic ones, extrapolated to no smearing, with no zero-point, thermal or entropy terms and no spin–orbit coupling. They hold for this slab and coverage, and the slab's size wasn't varied for this case.", "These are differences between minima. No barrier was calculated, nor any decomposition of the ligands, and each gas is the one written molecule, though some would condense or form larger ones."], "values": [{"quantity": "energy to take up the last ligand from its acid", "definition": "[the starting surface] + Htfac → [the surface with 1 tfac on its Ga atom and 1 F fewer] + HF", "eV": {"r²SCAN+rVV10": -0.88, "HSE06-D3(BJ)": -0.79, "rev-vdW-DF2": -0.59, "RPBE": 0.31, "ωB97M-V": -0.93}, "agreement": "The 4 methods with dispersion agree on the sign, and span 0.34 eV, or 39% of r²SCAN+rVV10's value. RPBE, without dispersion, has the opposite sign to r²SCAN+rVV10."}, {"quantity": "energy for the atom to leave with its ligands", "definition": "[the surface with 1 tfac on its Ga atom and 1 F fewer] → [the surface without its Ga atom and 3 F] + GaF₂(tfac)", "eV": {"r²SCAN+rVV10": 4.92, "HSE06-D3(BJ)": 4.23, "rev-vdW-DF2": 3.82, "RPBE": 1.33, "ωB97M-V": 4.88}, "agreement": "The 4 methods with dispersion agree on the sign, and span 1.10 eV, or 22% of r²SCAN+rVV10's value. RPBE, without dispersion, has the same sign as r²SCAN+rVV10."}, {"quantity": "energy for the atom to leave as its plain halide", "definition": "[the starting surface] → [the surface without its Ga atom and 3 F] + GaF₃", "eV": {"r²SCAN+rVV10": 4.97, "HSE06-D3(BJ)": 4.35, "rev-vdW-DF2": 3.98, "RPBE": 2.21, "ωB97M-V": 4.9}, "agreement": "The 4 methods with dispersion agree on the sign, and span 0.99 eV, or 20% of r²SCAN+rVV10's value. RPBE, without dispersion, has the same sign as r²SCAN+rVV10."}, {"quantity": "energy of the whole removal from this site", "definition": "[the starting surface] + Htfac → [the surface without its Ga atom and 3 F] + GaF₂(tfac) + HF", "eV": {"r²SCAN+rVV10": 4.04, "HSE06-D3(BJ)": 3.44, "rev-vdW-DF2": 3.23, "RPBE": 1.64, "ωB97M-V": 3.95}, "agreement": "The 4 methods with dispersion agree on the sign, and span 0.81 eV, or 20% of r²SCAN+rVV10's value. RPBE, without dispersion, has the same sign as r²SCAN+rVV10."}, {"quantity": "energy of the vacancy's healing", "definition": "[the surface without its Ga atom and 3 F] → [the surface without its Ga atom and 3 F, with its other metal atoms free to change sites]", "eV": {"r²SCAN+rVV10": -1.22, "HSE06-D3(BJ)": -1.05, "rev-vdW-DF2": -0.94, "RPBE": -0.64, "ωB97M-V": -1.12}, "agreement": "The 4 methods with dispersion agree on the sign, and span 0.28 eV, or 23% of r²SCAN+rVV10's value. RPBE, without dispersion, has the same sign as r²SCAN+rVV10."}], "notes": ["In the search for the surface with 1 tfac on its Ga atom and 1 F fewer, the learned potential met a form 0.50 eV below its own lowest, in which a ligand was no longer bonded to the reacting atom, and which DFT didn't calculate. That form was passed over, so the state may be metastable.", "The energies of leaving and removal are to the vacancy at the atom's own site. Adding the energy of healing gives them once its neighbours have moved."], "states": {"about": "All of these are r²SCAN+rVV10's, unless a key names another method. An atom's number is its place in the cell, and a bonded neighbour is any atom within about 1.3 times the sum of the covalent radii. A slab's gap and edges are those of the whole thin slab at its k-points, surface states and underside included, so they aren't the material's own. Where a molecule has no bound empty level, its LUMO is a state of its box. The dipole is the whole cell's, and is positive where its positive end is on top. Numbers differ from state to state. Positions are those of the reacting atom, its ligands and their bonded neighbours, or of the atoms around a vacancy, with the vacuum along +z.", "each": [{"state": "the starting surface", "formula": "Ga₄₈O₅₆F₃₂", "bonded_neighbours_Å": {"Ga125": "O102 1.85, O116 1.87, F109 1.93, F131 1.94, F129 1.98"}, "bonds_that_tie_it_to_the_surface_Å": {"Ga125": [1.85, 1.87, 1.93, 1.94, 1.98]}, "bader_charges_e": {"Ga125": 2.11}, "gap_eV": {"r²SCAN+rVV10": 3.34, "HSE06-D3(BJ)": 4.58}, "band_edges_from_the_vacuum_eV": {"r²SCAN+rVV10": {"highest_filled": -8.92, "lowest_empty": -5.59}, "HSE06-D3(BJ)": {"highest_filled": -9.83, "lowest_empty": -5.24}}, "dipole_e_Å": 0.0, "positions_Å": "O102 4.33 -0.01 13.62; F109 5.69 2.14 14.81; O116 2.88 2.11 14.84; Ga125 4.26 0.91 15.23; F129 5.79 0.00 16.08; F131 2.89 0.00 16.27"}, {"state": "the surface with 1 tfac on its Ga atom and 1 F fewer", "formula": "Ga₄₈C₅H₄O₅₈F₃₄", "other_starts_relaxed_by_dft_lie_higher_by_eV": [0.06, 0.06, 0.16], "bonded_neighbours_Å": {"Ga125": "O116 1.89, O102 1.90, O145 1.91, O136 2.17, F109 1.94, F129 2.13"}, "bonds_that_tie_it_to_the_surface_Å": {"Ga125": [1.89, 1.9, 1.94, 2.13]}, "ligands'_bonds_to_metal_atoms_Å": ["tfac: O136–Ga125 2.17, O136–Ga127 1.99, O145–Ga125 1.91"], "rise_from_its_starting_place_Å": 0.13, "bader_charges_e": {"Ga125": 2.09, "O136": -1.24, "O145": -1.21, "sum over the ligands": -0.58}, "gap_eV": {"r²SCAN+rVV10": 3.15, "HSE06-D3(BJ)": 4.09}, "band_edges_from_the_vacuum_eV": {"r²SCAN+rVV10": {"highest_filled": -7.47, "lowest_empty": -4.31}, "HSE06-D3(BJ)": {"highest_filled": -8.06, "lowest_empty": -3.97}}, "dipole_e_Å": 0.91, "positions_Å": "O102 4.34 0.04 13.74; F109 5.76 2.16 14.73; O116 2.84 2.12 14.85; Ga125 4.31 1.04 15.36; Ga127 1.48 -0.97 15.23; F129 5.96 -0.09 16.10; O136 2.76 -0.03 16.43; C137 2.55 0.11 17.71; C138 1.56 -0.88 18.33; F139 1.15 -1.78 17.39; F140 2.14 -1.58 19.31; F141 0.48 -0.28 18.83; C142 3.14 1.01 18.54; C143 4.13 1.95 18.14; C144 4.59 2.99 19.09; O145 4.66 1.95 17.01; H146 2.83 1.00 19.58; H147 5.66 3.16 18.97; H148 4.34 2.76 20.12; H149 4.08 3.92 18.79"}, {"state": "Htfac", "formula": "C₅H₅O₂F₃", "bonded_neighbours_Å": {"H1": "O11 1.02"}, "bader_charges_e": {"H1": 0.65, "O11": -1.19}}, {"state": "HF", "formula": "HF", "bonded_neighbours_Å": {"H1": "F2 0.92"}, "bader_charges_e": {"H1": 0.72, "F2": -0.72}}, {"state": "the surface without its Ga atom and 3 F", "formula": "Ga₄₇O₅₆F₂₉", "other_starts_relaxed_by_dft_lie_higher_by_eV": [0.31], "bonded_neighbours_Å": {"Ga125": "F129 1.74, O103 1.90, O102 1.94, O115 1.96, O113 2.07", "O115": "Ga117 1.78, Ga99 1.89, Ga125 1.96", "O102": "Ga81 1.84, Ga98 1.87, Ga125 1.94", "Ga117": "F131 1.72, F110 1.94, O115 1.78, O90 1.88", "F129": "Ga125 1.74", "F127": "Ga124 1.72", "Ga97": "O112 1.91, O101 1.92, O85 1.93, O105 2.07, O73 2.13, F110 1.94", "Ga124": "F127 1.72, F109 1.87, O114 1.83, O101 1.87"}, "gap_eV": {"r²SCAN+rVV10": 3.19, "HSE06-D3(BJ)": 4.46}, "dipole_e_Å": -0.48, "positions_Å": "Ga97 4.27 13.74 13.60; O102 1.35 11.76 13.66; O115 -0.17 13.72 14.86; Ga117 1.11 14.94 15.05; Ga124 4.48 10.82 15.21; Ga125 -0.06 11.77 14.98; F127 4.19 11.77 16.62; F129 -0.16 11.69 16.72"}, {"state": "GaF₂(tfac)", "formula": "GaC₅H₄O₂F₅", "bonded_neighbours_Å": {"Ga1": "F3 1.73, F2 1.73, O13 1.89, O4 1.89"}, "bader_charges_e": {"Ga1": 2.08, "F2": -0.73, "F3": -0.73, "O4": -1.2, "O13": -1.22}, "homo_lumo_gap_eV": {"r²SCAN+rVV10": 3.72, "HSE06-D3(BJ)": 4.57}, "positions_Å": "Ga1 9.12 8.03 7.54; F2 8.11 6.66 7.21; F3 9.86 8.88 6.22; O4 8.20 9.25 8.65; C5 8.57 9.47 9.85; C6 7.66 10.49 10.55; F7 8.04 10.71 11.82; F8 6.40 10.04 10.56; F9 7.69 11.65 9.89; C10 9.63 8.91 10.54; C11 10.53 7.98 9.98; C12 11.66 7.44 10.78; O13 10.45 7.53 8.78; H14 9.79 9.22 11.56; H15 11.64 7.80 11.81; H16 12.60 7.73 10.31; H17 11.62 6.35 10.77"}, {"state": "GaF₃", "formula": "GaF₃", "bonded_neighbours_Å": {"Ga1": "F4 1.72, F2 1.72, F3 1.72"}, "bader_charges_e": {"Ga1": 2.07, "F4": -0.69}}, {"state": "the surface without its Ga atom and 3 F, with its other metal atoms free to change sites", "formula": "Ga₄₇O₅₆F₂₉", "other_starts_relaxed_by_dft_lie_higher_by_eV": [0.27, 0.5], "bonded_neighbours_Å": {"Ga124": "O112 1.88, O114 1.89, O102 1.91, O103 1.95, F127 1.94", "O114": "Ga116 1.81, Ga124 1.89, Ga99 1.94", "O102": "Ga81 1.82, Ga98 1.89, Ga124 1.91", "Ga116": "F130 1.72, F126 1.92, O114 1.81, O90 1.85", "F127": "Ga125 1.87, Ga124 1.94", "Ga97": "O85 1.89, O111 1.89, O101 1.93, O105 2.02, O73 2.20, F126 1.94", "Ga98": "O86 1.87, O112 1.88, O102 1.89, O107 1.96, O74 1.98", "Ga125": "F128 1.86, F127 1.87, F110 1.90, F109 1.90, O103 2.02, O104 2.03"}, "gap_eV": {"r²SCAN+rVV10": 3.37, "HSE06-D3(BJ)": 4.61}, "dipole_e_Å": -0.31}]}, "run_times": ["r²SCAN+rVV10 relaxation in our DFT code, with the learned potential PET-MAD choosing the steps, 11 runs (132 to 149 atoms): 33 to 250 s each on 16 vCPUs (AMD EPYC, Intel Xeon).", "r²SCAN+rVV10 single point in our DFT code, with a search for lower electronic states, 11 runs (132 to 149 atoms): 56 to 298 s each on 16 vCPUs (AMD EPYC, Intel Xeon).", "search for low forms with the learned potential PET-MAD and D3(BJ), 3 runs (132 to 149 atoms): 1,357 to 3,575 s each on 16 vCPUs (AMD EPYC, Intel Xeon).", "search for low forms with the learned potential PET-MAD and D3(BJ), 3 runs (132 to 136 atoms): 1,759 to 1,982 s each on 32 vCPUs (AMD EPYC, Intel Xeon).", "rev-vdW-DF2 single point in our DFT code, with a search for lower electronic states, 4 runs (132 to 149 atoms): 44 to 107 s each on 16 vCPUs (AMD EPYC, Intel Xeon).", "RPBE single point in our DFT code, with a search for lower electronic states, 4 runs (132 to 149 atoms): 32 to 136 s each on 16 vCPUs (AMD EPYC, Intel Xeon).", "HSE06-D3(BJ) single point in our DFT code, with a search for lower electronic states, 3 runs (132 to 136 atoms): 14 to 20 s each on one H200.", "ωB97M-V single point in our DFT code, with a search for lower electronic states, 3 runs (132 to 136 atoms): 28 to 46 s each on one H200.", "HSE06-D3(BJ) single point in our DFT code, with a search for lower electronic states (149 atoms): 23 s on one H100.", "ωB97M-V single point in our DFT code, with a search for lower electronic states (149 atoms): 48 s on one H100.", "search for a molecule's low forms with the learned potential OrbMol-v2, 4 runs (2 to 17 atoms): 16 to 116 s each on 8 vCPUs (AMD EPYC).", "r²SCAN+rVV10 relaxation of a molecule in our DFT code, with the learned potential OrbMol-v2 choosing the steps, 4 runs (2 to 17 atoms): 12 to 47 s each on 16 vCPUs (AMD EPYC).", "r²SCAN+rVV10 single point of a molecule in our DFT code, with a search for lower electronic states, 2 runs (15 to 17 atoms): 43 to 129 s each on 16 vCPUs (AMD EPYC, Intel Xeon).", "rev-vdW-DF2 single point of a molecule in our DFT code, with a search for lower electronic states, 2 runs (15 to 17 atoms): 20 to 87 s each on 16 vCPUs (AMD EPYC, Intel Xeon).", "RPBE single point of a molecule in our DFT code, with a search for lower electronic states, 2 runs (15 to 17 atoms): 10 to 45 s each on 16 vCPUs (AMD EPYC, Intel Xeon).", "HSE06-D3(BJ) single point of a molecule in our DFT code, with a search for lower electronic states (15 atoms): 19 s on one H200.", "ωB97M-V single point of a molecule in our DFT code, with a search for lower electronic states (15 atoms): 22 s on one H200.", "r²SCAN+rVV10 single point of a molecule in our DFT code, with a search for lower electronic states, 2 runs (2 to 4 atoms): 29 to 32 s each on 8 vCPUs (AMD EPYC).", "rev-vdW-DF2 single point of a molecule in our DFT code, with a search for lower electronic states, 2 runs (2 to 4 atoms): 18 to 20 s each on 8 vCPUs (AMD EPYC).", "RPBE single point of a molecule in our DFT code, with a search for lower electronic states, 2 runs (2 to 4 atoms): 9 to 10 s each on 8 vCPUs (AMD EPYC).", "HSE06-D3(BJ) single point of a molecule in our DFT code, with a search for lower electronic states, 2 runs (2 to 4 atoms): 19 to 23 s each on 8 vCPUs (AMD EPYC).", "ωB97M-V single point of a molecule in our DFT code, with a search for lower electronic states, 2 runs (2 to 4 atoms): 61 to 66 s each on 8 vCPUs (AMD EPYC).", "HSE06-D3(BJ) single point of a molecule in our DFT code, with a search for lower electronic states (17 atoms): 16 s on one H100.", "ωB97M-V single point of a molecule in our DFT code, with a search for lower electronic states (17 atoms): 27 s on one H100."]}